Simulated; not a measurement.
{"material": "amorphous SiO₂/largely crystalline HfO₂ with an oxide layer of 75% Ti and 25% Pm", "family": "dipole layers between amorphous silica and largely crystalline hafnia", "design": {"dopant": "Ti", "codopant": "Pm", "share": 25}, "added_cations_1e14_per_cm2": {"Pm": 1.81, "Ti": 5.44}, "method": "Learned potentials made this structure. NEP89 quenched the two films, and PET-MAD relaxed them, and then, with every mass set to 25 u, melted the middle of the stack at 5000 K, held it at 3200 K for 4.5 ps, cooled it to 1400 K in 9 ps and then to 100 K, and relaxed it. r²SCAN in our DFT code at 500 eV (PAW, Γ point, dipole correction) then relaxed it for up to 12 steps, towards 0.12 eV/Å. Atoms tagged 0 stayed where the potentials put them, and those tagged 2 moved as one body. The undoped stacks' and crystalline oxides' values were calculated beforehand in our DFT code, with the same PAW files. A threshold shift is the vacuum step of a blank, which is the same stack with a layer of HfO₂, less this stack's. The learned potential is poor for open 4f shells, so it melted La in place of Pm, and only the DFT relaxation tells the two apart. There Pm is trivalent, with its 4f electrons held in the core, so their levels are left out of the gap.", "check_against_measurements": "This method missed its check: for six elements, differences between mean shifts were 0.32 V off, where 0.25 was allowed and predicting no change gives 0.44. That supports a large change's direction, and not its size. The other quantities are unchecked. No measured shift was compared for Pm. Measured with Ti alone, in other stacks: about +0.25 V for 1 nm of its oxide (Maeng et al., Applied Physics Letters 96, 082905, 2010).", "limits": "There is no silicon channel, gate metal or fixed charge, and the layer was put at the interface by hand. The potentials have no explicit long-range electrostatics. PET-MAD's energies favour large dipoles more than r²SCAN's do, so it probably exaggerates differences between layers. The slab's free faces can set its gap. The melt's height is fixed by an assumed volume for each oxide, which the added thickness mostly repeats.", "note": "This is one small glass. Its step scatters from glass to glass by 0.6 to 1.2 V, depending on the layer, so only the mean of many is a prediction. A state's shares are as our DFT code divides it among the atoms, and another division would give other shares.", "caution": "Some of these results are doubtful; see the notes after them.", "zero_of_the_shifts": "The blank only adds HfO₂ to HfO₂, which should shift nothing, yet its vacuum step lies 0.26 ± 0.05 V from that of the stack with no layer, for an unknown cause. So the zero of these shifts is unsure by about that much, and those from the blank were mostly more negative than the measured ones. This layer's mean shift is negative from the blank and positive from the stack with no layer, so the calculation doesn't show which way it moves a threshold.", "threshold_shift_of_all_cells_V": {"mean": -0.133, "standard_error": 0.073, "cells": 127, "mean_from_the_stack_with_no_layer": 0.135}, "r2SCAN": {"vacuum_step_hafnia_less_silica_eV": -2.024, "slab_gap_eV": 3.375, "highest_filled_state_shares": {"O": 0.95, "Si": 0.01, "Hf": 0.03, "Ti": 0.01, "Pm": 0.0}, "lowest_empty_state_shares": {"O": 0.18, "Si": 0.0, "Hf": 0.04, "Ti": 0.79, "Pm": 0.0}, "threshold_shift_V": 0.1, "largest_force_left_eV_per_angstrom": 0.056, "dopants": {"Pm": {"effective_coordination_number": 5.59, "oxygen_bond_angstrom": 2.433, "share_of_its_oxygens_on_Si": 0.0, "share_of_its_oxygens_on_Hf": 0.83}, "Ti": {"effective_coordination_number": 4.07, "oxygen_bond_angstrom": 1.871, "share_of_its_oxygens_on_Si": 0.21, "share_of_its_oxygens_on_Hf": 0.71}}, "Si_O_Si_bridges": 45, "oxygens_on_one_Si": 6, "O_O_bonds": 0}, "structure_from_the_learned_potentials": {"cell_angstrom": [10.5, 10.5, 29.0], "elements": "O O O O O Si O Si O O O O Si O Si O Si O Si O O O O Si O Si Si Si O Si O O O Si O Si Si O Si Si O O Si O O Si O Si O O O O O O O Si Si O O O O Si O O O O O O Si O O Si O O O O Hf O Hf Hf Hf Hf O O O O O O O Hf O O O O O O Hf O Hf Hf O O O O O O Hf O O O O Hf O Hf O O O Hf O Hf O O O O Hf O O O O O Hf Hf Hf O O Hf Hf O O Hf O Hf Hf Hf O O O Ti O O O Ti Pm O O Ti Ti O O Pm Ti O O Ti O O O", "tags": "11101000101010011001111111101001000111111101001000110011101000000100001011211122222121222121112122121111212211212121222222112212221211111211211211111111111111111111111", "positions_angstrom": [[4.342, 1.435, 10.617], [2.692, 7.814, 9.982], [5.826, 5.492, 11.18], [7.817, 4.798, 7.972], [10.334, 3.68, 12.104], [1.522, 1.25, 6.222], [5.402, 3.393, 7.716], [4.64, 0.647, 6.353], [6.285, 10.282, 12.513], [2.52, 8.545, 5.402], [3.978, 4.467, 9.754], [1.077, 5.396, 6.702], [4.538, 0.304, 9.456], [9.558, 6.74, 7.934], [8.636, 4.002, 6.816], [9.22, 1.197, 9.2], [3.066, 7.584, 11.579], [3.071, 0.876, 6.108], [10.462, 2.067, 8.575], [4.358, 8.283, 12.22], [1.815, 8.075, 12.489], [7.662, 6.73, 9.812], [5.909, 6.221, 13.793], [9.716, 5.05, 11.484], [10.245, 1.049, 11.559], [0.454, 7.31, 12.875], [6.697, 9.416, 11.186], [1.106, 8.886, 6.119], [8.273, 5.531, 12.147], [4.436, 5.568, 5.72], [0.708, 10.421, 5.659], [0.73, 2.756, 9.819], [4.964, 9.688, 5.719], [10.241, 6.297, 6.514], [1.336, 2.779, 5.616], [7.173, 1.095, 12.973], [4.342, 4.884, 11.269], [7.733, 1.715, 11.55], [3.697, 2.045, 12.002], [8.857, 0.813, 10.736], [3.26, 5.963, 11.763], [9.477, 4.875, 9.9], [2.011, 4.146, 6.248], [8.207, 9.827, 10.72], [1.316, 8.785, 7.746], [4.153, 4.334, 8.2], [2.074, 2.191, 12.0], [5.995, 3.208, 6.191], [0.04, 7.7, 5.736], [4.352, 5.691, 7.341], [0.199, 6.303, 11.629], [0.652, 6.292, 14.154], [7.597, 3.036, 6.086], [9.241, 5.176, 5.847], [3.037, 10.222, 9.268], [0.616, 2.417, 11.395], [7.136, 6.375, 11.313], [9.753, 3.099, 7.557], [6.846, 7.902, 11.837], [5.626, 4.54, 5.326], [3.855, 8.33, 7.641], [4.02, 8.399, 6.011], [4.667, 7.1, 5.275], [5.421, 1.825, 5.587], [1.115, 1.322, 7.767], [5.645, 9.714, 9.996], [2.792, 3.655, 7.602], [5.012, 0.698, 7.937], [2.661, 8.774, 8.663], [3.067, 4.83, 5.206], [4.303, 3.545, 12.158], [8.626, 5.834, 8.902], [2.239, 5.399, 16.369], [9.261, 1.013, 20.145], [2.227, 2.072, 23.792], [2.694, 0.808, 15.974], [3.83, 7.962, 19.891], [7.484, 1.374, 18.275], [7.476, 8.469, 23.365], [2.225, 5.883, 22.27], [0.476, 8.47, 23.368], [0.477, 3.219, 23.367], [7.477, 6.996, 21.977], [9.204, 6.265, 20.165], [0.476, 9.721, 21.783], [7.021, 3.368, 16.417], [0.477, 1.748, 21.978], [5.727, 7.324, 23.791], [0.477, 4.471, 21.785], [5.243, 3.719, 17.207], [9.224, 9.763, 23.738], [7.158, 8.286, 14.697], [2.262, 1.752, 20.114], [7.774, 6.25, 18.009], [9.225, 2.072, 23.791], [9.341, 2.504, 15.389], [3.977, 8.469, 23.368], [7.475, 1.747, 21.977], [5.745, 0.148, 18.051], [5.726, 5.883, 22.269], [0.833, 3.913, 18.454], [4.395, 9.446, 18.762], [3.632, 4.069, 18.662], [0.476, 6.623, 18.27], [2.226, 7.323, 23.794], [0.275, 9.274, 18.063], [5.725, 0.634, 22.267], [9.226, 7.322, 23.793], [4.128, 3.065, 15.653], [1.967, 8.782, 19.948], [3.974, 4.469, 21.786], [9.007, 10.324, 18.384], [7.476, 9.72, 21.781], [2.24, 5.412, 18.471], [3.974, 9.719, 21.784], [5.715, 1.119, 20.212], [2.224, 9.764, 23.742], [2.225, 0.634, 22.268], [0.476, 6.997, 21.978], [9.226, 0.634, 22.266], [5.726, 2.073, 23.792], [5.725, 4.515, 23.744], [9.503, 7.592, 15.923], [5.159, 5.609, 16.492], [7.476, 3.219, 23.368], [3.976, 1.747, 21.978], [4.406, 8.006, 15.18], [3.976, 6.996, 21.981], [7.474, 4.47, 21.784], [2.223, 4.514, 23.744], [7.43, 2.472, 19.92], [9.226, 5.883, 22.268], [7.542, 7.495, 19.608], [9.086, 3.529, 19.512], [6.544, 2.074, 14.085], [8.974, 9.27, 14.749], [4.142, 2.522, 19.864], [9.226, 4.512, 23.741], [7.198, 9.187, 18.497], [1.513, 9.766, 16.527], [5.726, 9.765, 23.741], [0.368, 2.292, 19.641], [9.452, 5.194, 18.434], [3.976, 3.218, 23.369], [4.008, 1.198, 13.338], [0.282, 10.152, 15.195], [8.381, 0.504, 13.872], [7.796, 1.737, 15.625], [2.369, 6.256, 20.238], [5.641, 0.469, 16.066], [5.682, 6.993, 20.167], [3.676, 6.772, 16.243], [7.484, 5.995, 15.505], [3.537, 7.032, 18.067], [9.22, 8.778, 19.858], [0.407, 8.047, 19.616], [4.283, 1.365, 15.156], [8.433, 0.025, 16.411], [9.749, 8.308, 13.168], [0.875, 2.844, 16.109], [5.574, 7.91, 13.702], [9.903, 5.006, 16.417], [4.527, 1.811, 18.056], [0.484, 6.551, 15.931], [1.918, 7.893, 16.068], [0.174, 1.378, 17.895], [5.998, 3.639, 19.31]]}, "structure_after_r2SCAN": {"cell_angstrom": [10.5, 10.5, 29.0], "elements": "O O O O O Si O Si O O O O Si O Si O Si O Si O O O O Si O Si Si Si O Si O O O Si O Si Si O Si Si O O Si O O Si O Si O O O O O O O Si Si O O O O Si O O O O O O Si O O Si O O O O Hf O Hf Hf Hf Hf O O O O O O O Hf O O O O O O Hf O Hf Hf O O O O O O Hf O O O O Hf O Hf O O O Hf O Hf O O O O Hf O O O O O Hf Hf Hf O O Hf Hf O O Hf O Hf Hf Hf O O O Ti O O O Ti Pm O O Ti Ti O O Pm Ti O O Ti O O O", "tags": "11101000101010011001111111101001000111111101001000110011101000000100001011211122222121222121112122121111212211212121222222112212221211111211211211111111111111111111111", "positions_angstrom": [[4.324, 1.503, 10.582], [2.697, 7.807, 9.966], [5.818, 5.594, 11.188], [7.817, 4.798, 7.972], [10.369, 3.802, 12.104], [1.522, 1.25, 6.222], [5.402, 3.393, 7.716], [4.64, 0.647, 6.353], [6.303, 10.407, 12.508], [2.52, 8.545, 5.402], [3.979, 4.529, 9.751], [1.077, 5.396, 6.702], [4.527, 0.338, 9.453], [9.558, 6.74, 7.934], [8.636, 4.002, 6.816], [9.235, 1.194, 9.191], [3.071, 7.649, 11.561], [3.071, 0.876, 6.108], [10.462, 2.067, 8.575], [4.364, 8.369, 12.181], [1.814, 8.2, 12.426], [7.669, 6.765, 9.793], [5.901, 6.381, 13.826], [9.714, 5.155, 11.487], [10.233, 1.164, 11.576], [0.43, 7.479, 12.804], [6.709, 9.516, 11.192], [1.106, 8.886, 6.119], [8.272, 5.636, 12.155], [4.436, 5.568, 5.72], [0.708, 10.421, 5.659], [0.712, 2.805, 9.8], [4.964, 9.688, 5.719], [10.241, 6.297, 6.514], [1.336, 2.779, 5.616], [7.169, 1.259, 12.917], [4.345, 4.966, 11.26], [7.718, 1.826, 11.471], [3.696, 2.138, 11.958], [8.864, 0.891, 10.735], [3.262, 6.032, 11.786], [9.464, 4.9, 9.92], [2.011, 4.146, 6.248], [8.226, 9.904, 10.757], [1.316, 8.785, 7.746], [4.153, 4.334, 8.2], [2.081, 2.303, 11.963], [5.995, 3.208, 6.191], [0.04, 7.7, 5.736], [4.352, 5.691, 7.341], [0.163, 6.44, 11.588], [0.637, 6.5, 14.11], [7.597, 3.036, 6.086], [9.241, 5.176, 5.847], [3.04, 10.22, 9.281], [0.613, 2.521, 11.384], [7.137, 6.465, 11.299], [9.753, 3.099, 7.557], [6.855, 7.996, 11.824], [5.626, 4.54, 5.326], [3.855, 8.33, 7.641], [4.02, 8.399, 6.011], [4.667, 7.1, 5.275], [5.421, 1.825, 5.587], [1.115, 1.322, 7.767], [5.658, 9.787, 10.006], [2.792, 3.655, 7.602], [5.012, 0.698, 7.937], [2.661, 8.774, 8.663], [3.067, 4.83, 5.206], [4.326, 3.621, 12.137], [8.626, 5.834, 8.902], [2.239, 5.623, 16.313], [9.254, 1.332, 20.058], [2.238, 2.476, 23.714], [2.558, 1.221, 15.906], [3.835, 8.272, 19.785], [7.493, 1.665, 18.149], [7.488, 8.874, 23.287], [2.236, 6.287, 22.192], [0.488, 8.875, 23.29], [0.488, 3.623, 23.289], [7.488, 7.401, 21.899], [9.22, 6.6, 20.088], [0.487, 10.125, 21.705], [7.07, 3.681, 16.291], [0.488, 2.152, 21.899], [5.739, 7.729, 23.713], [0.488, 4.875, 21.706], [5.294, 4.005, 17.095], [9.236, 10.168, 23.66], [7.156, 8.464, 14.677], [2.271, 2.048, 20.038], [7.788, 6.547, 17.937], [9.237, 2.476, 23.713], [9.444, 2.732, 15.307], [3.988, 8.874, 23.29], [7.487, 2.151, 21.899], [5.746, 0.422, 17.933], [5.737, 6.287, 22.191], [0.864, 4.209, 18.421], [4.37, 9.756, 18.642], [3.645, 4.35, 18.56], [0.497, 6.905, 18.188], [2.237, 7.727, 23.715], [0.268, 9.556, 17.948], [5.737, 1.038, 22.189], [9.238, 7.727, 23.714], [4.182, 3.339, 15.555], [1.973, 9.1, 19.852], [3.986, 4.873, 21.708], [9.012, 10.623, 18.292], [7.487, 10.124, 21.703], [2.272, 5.712, 18.411], [3.986, 10.124, 21.706], [5.737, 1.443, 20.127], [2.235, 10.169, 23.663], [2.237, 1.038, 22.19], [0.488, 7.402, 21.9], [9.238, 1.039, 22.188], [5.738, 2.478, 23.714], [5.737, 4.919, 23.665], [9.467, 7.794, 15.863], [5.215, 5.907, 16.456], [7.488, 3.623, 23.29], [3.988, 2.151, 21.9], [4.377, 8.256, 15.108], [3.987, 7.4, 21.903], [7.485, 4.874, 21.706], [2.235, 4.918, 23.666], [7.441, 2.758, 19.801], [9.238, 6.288, 22.19], [7.553, 7.811, 19.523], [9.101, 3.834, 19.445], [6.584, 2.289, 14.002], [8.972, 9.466, 14.678], [4.149, 2.809, 19.741], [9.237, 4.917, 23.663], [7.205, 9.486, 18.422], [1.53, 10.042, 16.435], [5.738, 10.169, 23.662], [0.372, 2.583, 19.569], [9.465, 5.499, 18.382], [3.988, 3.623, 23.29], [4.011, 1.305, 13.306], [0.3, 10.273, 15.094], [8.404, 0.708, 13.807], [7.884, 2.021, 15.51], [2.387, 6.59, 20.158], [5.538, 0.656, 15.97], [5.694, 7.328, 20.087], [3.688, 7.009, 16.156], [7.496, 6.271, 15.535], [3.574, 7.303, 17.987], [9.236, 9.099, 19.775], [0.417, 8.36, 19.504], [4.215, 1.618, 15.106], [8.455, 0.285, 16.323], [9.733, 8.492, 13.096], [0.91, 3.204, 16.183], [5.585, 8.059, 13.669], [9.905, 5.248, 16.382], [4.543, 2.093, 17.95], [0.486, 6.808, 15.872], [1.922, 8.138, 16.045], [0.195, 1.674, 17.829], [6.024, 3.931, 19.182]]}, "notes_on_the_results": {"known_limit": "Where our DFT code holds a lanthanide's 4f shell in the core, it uses pslibrary's PAW files with an added f projector. That projector was set by agreement with VASP, so a repeat in VASP isn't wholly independent. "}, "run_times": ["melt and quench of 2 cells with the learned potential PET-MAD, 64 runs (167 atoms): 2,032 to 8,424 s each on 4 vCPUs (AMD EPYC, Intel Xeon).", "r²SCAN relaxation in our DFT code, 128 runs (167 atoms): 123 to 1,285 s each on 16 vCPUs (AMD EPYC, Intel Xeon).", "HSE06 single point in our DFT code, 4 runs (167 atoms): 502 to 1,219 s each on 16 vCPUs (AMD EPYC, Intel Xeon)."]}